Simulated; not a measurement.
{"formula": "Ni2GaSe3", "space_group": "Cc", "property": "magnetic ground state among collinear orders", "method": {"name": "r²SCAN", "program": "dft", "known_error": "On metals of V to Ni other than oxides and halides in our tests, it told rightly whether a magnet has a net moment or is an antiferromagnet in 82 of 96, made strong magnets' net moments 14% too large on average, and gave moments to 13 of 22 that have no magnetic order. Its competing phases and elements may have used any of our builds. Put on one zero, their energies agreed within 0.13 meV per atom in nine of ten, but about one magnetic run in fifty ended in another state."}, "notes": ["The moments are spins alone, and a site's is that within a sphere whose radius is about 0.4 of its atom's shortest bond.", "A label such as Ni1 counts that element's sites, in the structure's order.", "Plain r²SCAN's moments in the antiferromagnetic metals that we tested were about right where the measured ones are large, but 1 to 2 μB too high where those are about 2 μB or less. Plain r²SCAN also gives moments, small or large, to many metals that have no magnetic order."], "caution": "Some of these results are doubtful; see the notes after them.", "structure": {"cell": {"a": 6.793, "b": 11.658, "c": 6.746, "beta": 110.59}, "sites": [["Ni", "4a", 0.0227, 0.084, 0.039], ["Ni", "4a", 0, 0.2399, 0.5], ["Ga", "4a", 0.0285, 0.4141, 0.0211], ["Se", "4a", 0.3953, 0.0892, 0.1315], ["Se", "4a", 0.3744, 0.2507, 0.6271], ["Se", "4a", 0.4069, 0.418, 0.165]], "relaxed_in": "r²SCAN", "starting_structure": "a calculated one from the Open Quantum Materials Database"}, "values": {"magnetic_order": "antiferromagnetic", "kind_of_order_is_decided_in_this_method": true, "net_moment_μB_per_formula_unit": 0.0, "site_moments_μB": {"Ni1": [1.0, -1.0], "Ni2": [1.06, -1.06], "Se1": [0.06, -0.06], "Se2": [0.06, -0.06]}, "list_of_orders": [{"order": "the ground state's order (spins opposed in all of the Ni1–Ni2 pairs at 3.63 Å, none at 3.80 Å and all of the Ni2–Ni2 pairs at 3.90 Å)", "energy_meV_per_magnetic_atom": -16.3}, {"order": "spins opposed in none of the Ni1–Ni2 pairs at 3.63 Å, none at 3.80 Å and all of the Ni2–Ni2 pairs at 3.90 Å", "energy_meV_per_magnetic_atom": -4.9}, {"order": "spins opposed in none of the Ni1–Ni2 pairs at 3.63 Å, all at 3.80 Å and none of the Ni2–Ni2 pairs at 3.90 Å", "energy_meV_per_magnetic_atom": -4.0}, {"order": "parallel spins", "energy_meV_per_magnetic_atom": 0}]}, "ground_state": {"method": "r²SCAN", "program": "dft", "energy_above_hull_meV_per_atom": 86}, "notes_on_the_results": {"notes": ["By their coarse meshes of k-points, the list's energies can be several meV off.", "Spins are opposed in all of the Ni1–Ni2 pairs at 3.65 Å and in none at 3.78 Å. The spins form alternating (001) layers, 3.2 Å apart.", "This is the lowest state found from 12 collinear starts. The list's distances and energies, per Ni, are from rougher runs with fewer k-points, on the structure relaxed from parallel spins. With the two compared states relaxed and with the full k-points, this state lies 23 meV per Ni below parallel spins. The list leaves out further states, from +0.7 up.", "The ground state's bands, in r²SCAN, touch or overlap only slightly, and that functional can close a real gap."]}}